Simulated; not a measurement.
{"formula": "KMnScS3", "space_group": "Cmcm", "property": "effective masses", "method": {"name": "r²SCAN without spin–orbit coupling or phonons, as the bare bands' conductivity masses, averaged over each edge's carriers at 300 K", "program": "The DFT code and BoltzTraP2 26.3.1", "known_error": "We have no test on magnets or on bands as narrow as its holes', whose masses depend strongly on the functional, and whose real carriers often hop as small polarons."}, "notes": ["A carrier's mass is the harmonic mean over directions.", "The distance to the next band is the least at one k-point, among the states within 0.1 eV of the edge.", "The masses are averaged over magnetic domains.", "The moments are held in their order, which a real crystal may have lost at 300 K. Another order, even of nearly the same energy, can halve or double a heavy mass.", "Values are capped at 50 mₑ. A heavier mass is only rough, and the interpolation's noise can make it far too light.", "The remaining notes are on the crystal's structure and ground state.", "r²SCAN can choose the wrong magnetic order, or give one to a crystal that really has none."], "caution": "The crystal's structure or ground state is in some doubt; see the notes after the results.", "values": {"electron_mass_mₑ": 1.8, "electron_masses_by_direction_mₑ": {"along c": 0.94, "along a": 1.7, "along b": "over 50"}, "electron_density_of_states_mass_mₑ": 3.7, "effective_density_of_conduction_states_at_300_K_per_cm3": 1.8e+20, "distance_to_the_next_conduction_band_of_its_spin_eV": 0.08, "hole_mass_mₑ": 3.3, "hole_masses_by_direction_mₑ": {"along b": 1.9, "along c": 3.3, "along a": 10}, "hole_density_of_states_mass_mₑ": 7.6, "effective_density_of_valence_states_at_300_K_per_cm3": 5.2e+20, "distance_to_the_next_valence_band_of_its_spin_eV": 0.0}, "structure": {"cell": {"a": 3.839, "b": 14.19, "c": 10.159}, "sites": [["K", "4c", 0, 0.2587, 0.25], ["Mn", "4c", 0, 0.5376, 0.25], ["Sc", "4a", 0, 0, 0], ["S", "4c", 0, 0.9401, 0.25], ["S", "8f", 0, 0.3804, 0.5524]], "relaxed_in": "r²SCAN", "starting_structure": "a calculated one from the Alexandria database"}, "ground_state": {"method": "r²SCAN", "program": "dft", "energy_above_hull_meV_per_atom": 24, "magnetic_order": "antiferromagnetic"}, "notes_on_the_results": {"notes": ["Electrons: 0.94 mₑ along c, 1.70 along a and 71 along b, with a harmonic mean of 1.80. Their density-of-states mass, with all bands and valleys, is 3.71 mₑ. At the edge's own wavevector, the next band of its spin lies 0.15 eV higher. Among the states within 0.1 eV of the edge, that vertical distance falls to about 0.08 eV.", "The magnetic cell is twice as large as the crystal's primitive cell. That folds the bands, so the next band can be the same one, brought from another wavevector.", "The remaining notes are on the crystal's structure and ground state.", "Without a U, the gap in r²SCAN of a compound with moments on an open d shell can be several times too narrow."]}, "run_times": {"this_property": ["r²SCAN single point with band energies, 7 runs (24 atoms, 72 k-points, spin-polarised): from 26 s (bands at 1 k-point) to 5.0 min (bands at 320 k-points) on 16 vCPUs, summing to 13 min.", "BoltzTraP2, band interpolation and Boltzmann transport (24 atoms, 20 bands, 774 irreducible k-points): 29 s on 4 vCPUs (AMD EPYC).", "Together these used 3.6 vCPU-hours."]}}